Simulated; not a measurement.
{"formula": "CaY2ZrO6", "space_group": "R3", "property": "point defect", "of": {"defect": "Mg on Y's site", "site": ["Y", "3a", 0, 0, 0.2188]}, "method": {"name": "HSE06 supercell at one k-point, with the atoms held where r²SCAN left them after a search in PBEsol, and corrected for its size", "program": "VASP 6.6.1, with our DFT code for the band gap and the permittivities, and pydefect 0.10.1 for the correction", "known_error": "Only two deep acceptors' levels were checked, which were 0.06 and 0.13 eV deeper than measured; it binds localised holes less deeply than our study in r²SCAN, by up to 2 eV in the widest gaps."}, "notes": ["This Mg has no valence electron left to give once the defect's charge is −1, so at +1 the further holes are on the host's atoms. Only the nearest neighbours are listed, so longer bonds may be left out.", "The remaining notes are on the crystal's structure and ground state.", "The gap in r²SCAN is typically 20 to 30% too narrow, by our tests."], "caution": "Some of these results are doubtful; see the notes after them.", "structure": {"cell": {"a": 5.707, "c": 14.949}, "sites": [["Ca", "3a", 0, 0, 0], ["Y", "3a", 0, 0, 0.2188], ["Y", "3a", 0, 0, 0.7207], ["Zr", "3a", 0, 0, 0.5086], ["O", "9b", 0.01, 0.3697, 0.7807], ["O", "9b", 0.0586, 0.6748, 0.2741]], "relaxed_in": "r²SCAN", "starting_structure": "a calculated one from the Alexandria database"}, "values": {"host_band_gap_eV": 6.23, "stable_charges": null, "transition_levels": [{"charges": "+2/+1", "above_valence_band_eV": null, "below_conduction_band_eV": null}, {"charges": "+1/-1", "above_valence_band_eV": null, "below_conduction_band_eV": null}]}, "ground_state": {"method": "r²SCAN", "program": "our DFT code", "energy_above_hull_meV_per_atom": 43, "magnetic_order": "none"}, "notes_on_the_results": {"notes": ["Charges from +3 to −1 were calculated, in a supercell of 60 atoms whose images lie 10.0 Å apart. There, at one mean-value k-point, away from Γ, VASP relaxed 18 defect structures with PBEsol, and then, with r²SCAN, the best at each charge that the defect held. A relaxation stops, often at its first step in the second functional, once it is predicted to gain under 4 meV more in the first or 8 meV in the second, and that gain is counted. One that runs out of steps may have up to 50 meV left. The size correction (after Kumagai and Oba) uses a static permittivity of 14.8 to 15.3 by axis. Of two sites it is on the one that is lowest at a charge of −1, by 0.04 eV in PBEsol. Its other charges were started only there, and on another site its levels may differ.", "VASP then ran HSE06 on five of the defect's structures and on the perfect cell, with the atoms held. Those are the states that were stable in r²SCAN or might become so, and the hybrid hasn't tested any other charge. The valence-band top is the perfect cell's highest level, moved by r²SCAN's step from its k-point to the true top, and the gap of 6.2 eV is HSE06's by our DFT code.", "The study in r²SCAN has these doubts. The closed shell at a charge of +1 came out unstable beside a stable open one, from whose structure it wasn't started. So a lower form or spin of it may have been missed, and its energy and levels aren't settled. By this method a hole also traps itself in the perfect crystal, by 0.76 eV, so no more than the rest of its depth binds it to the defect. The hybrid ran only on its structures, so a level beside a charge of +1 isn't settled here either.", "As the Fermi level rises through the gap, the defect's charge seems to go from +2 to +1, then −1. (+2/+1) isn't settled, and came out 0.64 eV above the valence-band top and 5.59 eV below the conduction-band bottom. (+1/−1) isn't settled, and came out 1.06 eV above the valence-band top and 5.17 eV below the conduction-band bottom. It takes more than one electron at once, but there the charge 0 lies 0.05 eV higher, so near that a negative U isn't shown.", "Counting from the valence-band top, the study from r²SCAN's energies, in the same gap, has (+2/0) unsettled at 0.62 eV; (0/−1) at 1.43 eV. That study's energy at a charge of 0 isn't plain r²SCAN's, whose self-interaction tends to spread a carrier. The trapped hole's energy is taken from its orbital, as calculated in the same structure without that carrier. Not all of that study's levels are settled.", "At a charge of −1, it has 6 O at 2.09 to 2.39 Å, where Y had 6 O at 2.20 to 2.37 Å. At a charge of +1, it has 4 O at 1.94 to 2.02 Å, where Y had 6 O at 2.20 to 2.37 Å (of which 2 O are now 2.64 to 2.77 Å away), and lies 0.5 Å off the site, and one O atom has moved 1.4 Å off its site, and two O have formed a bond of 1.52 Å. At a charge of +2, with one unpaired electron and 72% of the atoms' spin on two O, it has 5 O at 1.92 to 2.47 Å, where Y had 6 O at 2.20 to 2.37 Å (of which 1 O is now 2.92 Å away), and lies 0.6 Å off the site, and one O atom has moved 1.6 Å off its site, and two O have formed a bond of 1.42 Å.", "At a charge of +2, HSE06 leaves a force of 1.5 eV/Å, net of any in the perfect cell, on an atom, so that state might gain up to some tenths of an eV by relaxing. With self-interaction taken out, the study in r²SCAN traps a hole 1.43 eV from the valence-band top, at a charge of 0. Methods can differ by half an eV or more on such a carrier, even on one structure.", "HSE06 often makes so wide a gap too narrow, by a few tenths of an eV or, in the widest, by over 2 eV, so levels may lie further from one edge or both than is given, and one just inside the true gap may be missed."]}, "run_times": {"this_property": ["Our DFT code, r²SCAN single point (10 atoms, 4×4×4 k-mesh): 6 s on 4 vCPUs (AMD EPYC).", "Our DFT code, HSE06 single point with band energies (10 atoms, 50 k-points, bands at 6 k-points): 74 s on 16 vCPUs (AMD EPYC).", "Our DFT code, r²SCAN single point with band energies (10 atoms, 5×5×5 k-mesh, bands at 4 k-points): 5 s on 4 vCPUs (AMD EPYC).", "Our DFT code, r²SCAN DFPT Γ-point phonons, permittivity and Born charges with their ground state (10 atoms, 4×4×4 k-mesh, further k-points of its own for the field's response): 19 s on 16 vCPUs (AMD EPYC).", "pydefect, finite-size charge corrections, 30 runs: 2 to 3 s each on 4 vCPUs, summing to 64 s.", "Its runs, timed or not, include those on the perfect crystal, and the semilocal search for the defect's structures."]}}